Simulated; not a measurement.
{"formula": "RhPd2Sb6", "space_group": "P-31m", "property": "electric field gradients and quadrupole couplings", "method": {"name": "r²SCAN", "program": "our DFT code", "known_error": "In our tests on 74 crystals, 83 quadrupole couplings of various elements lay typically 10% from the measured ones, and within 25% four times in five, though small ones can be far off."}, "notes": ["The gradients are for atoms at rest. Vzz is the tensor's principal value of largest size. A coupling is the size of eQVzz/h, for the isotope's tabulated quadrupole moment Q (Stone, IAEA, INDC(NDS)-0833, 2021).", "Spin–orbit coupling is left out, which can move the gradients at and beside Sb. In our tests it moved some heavy elements' by next to nothing, and Bi's in Bi₂Se₃ by over half.", "The gradient at Pd is what is left of large parts that cancel. In our repeats of gradients over 0.3 × 10²¹ V/m² that passed our other checks, our DFT code's and VASP's sizes differed by over a quarter at 3 of 36 sites of Pd and 12 of 55 of Pt."], "caution": "Some of these results are doubtful; see the notes after them.", "structure": {"cell": {"a": 6.827, "c": 5.236}, "sites": [["Rh", "1a", 0, 0, 0], ["Pd", "2d", "1/3", "2/3", 0.5], ["Sb", "6k", 0.3534, 0, 0.2172]], "relaxed_in": "r²SCAN", "starting_structure": "a calculated one from the Alexandria database"}, "values": {"sites": {"Rh": {"Vzz_1e21_V_per_m2": -5.88, "asymmetry": 0.0}, "Pd": {"Vzz_1e21_V_per_m2": 1.44, "asymmetry": 0.0, "isotope": "105Pd", "quadrupole_coupling_size_MHz": 22.9, "highest_NQR_line_MHz": 6.87}, "Sb": {"Vzz_1e21_V_per_m2": 12.2, "asymmetry": 0.45, "Vzz_axis": "at 69° to its shortest bond (to Pd)", "isotope": "121Sb", "quadrupole_coupling_size_MHz": 160, "highest_NQR_line_MHz": 46.3}}}, "ground_state": {"method": "r²SCAN", "program": "our DFT code", "energy_above_hull_meV_per_atom": 88, "magnetic_order": "none"}, "notes_on_the_results": {"notes": ["By Löwdin's projections, Sb's p orbital along the axis of Vzz holds 1.01 electrons, and the two across it 1.12 each on average. These counts move charge from anions to cations, so they compare only between sites with like neighbours, and to about 0.03 electron. In our tests an imbalance of under 0.2 electron followed the gradient poorly.", "At Rh and Pd, a coarser mesh of k-points may change the gradient by up to a quarter, or by 0.04 × 10²¹ V/m² where it is small."]}, "run_times": {"this_property": ["Our DFT code, r²SCAN single point with electric field gradients, 2 runs (9 atoms): 11 s (1,200 k-points) and 12 s (2,304 k-points) on 16 vCPUs (AMD EPYC).", "Our DFT code, r²SCAN single point (9 atoms, 640 k-points): 33 s on 4 vCPUs (AMD EPYC).", "Together these used 8.3 vCPU-minutes."]}}